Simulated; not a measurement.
{"formula": "ScVF7", "space_group": "Cmcm", "property": "phonon spectrum", "method": {"name": "harmonic phonons by finite displacements in r²SCAN+U", "program": "Our DFT code for the forces and phonopy 4.13 for the interpolation, with our own scripts for the force constants and sums", "known_error": "In our tests of r²SCAN, 11 of 136 crystals with a measured structure had an imaginary mode, and in 7 crystals whose lowest mode was at 20i to 73i cm⁻¹, VASP's lay within 9 cm⁻¹ of it."}, "notes": ["The force constants are from frozen waves at 8 distinct wavevectors, on a superlattice that is at least 10 Å across.", "Its magnetic state has less symmetry than its space group, as has any distortion that comes with it, which can split modes, and where it makes two kinds of one named point, the softer is listed.", "The LO–TO splitting is from Born charges and ε∞ found by perturbation theory in our DFT code with PBEsol+U, on the crystal as relaxed in PBEsol+U, with a U of 2.4 eV on V, so the longitudinal modes and the highest frequency are less sure than the rest.", "The optical frequencies at Γ are without the shift of the longitudinal modes.", "The zone's boundary is listed only where a wave doubles the cell.", "The dispersion's lines are in the reciprocal axes of the conventional cell, and run from Γ up to the wave that doubles the primitive cell. A point with * is interpolated, which is least sure for the lowest branches, and can make a real mode imaginary. At ζ = 0 the longitudinal modes have their shift for that direction. A mode with * that lies below the lowest calculated one may be the interpolation's own error. The moments make some equivalent directions unlike. Each line is only one of those, and its indices don't say which.", "A negative frequency is an imaginary one.", "Wavevectors q are in the reciprocal axes of the conventional cell. After ≡ comes the shortest equivalent one.", "The remaining notes are on the crystal's structure and ground state.", "In our tests on five chlorides and bromides, the gap in r²SCAN with a U was up to 1.5 eV too narrow. We have tested no fluoride, whose gap may be several eV too narrow.", "r²SCAN+U can choose the wrong magnetic order, or give one to a crystal that really has none.", "A U can give moments to a compound with one d electron that really has none, as it does the metal SrVO₃, and VO₂, whose ions really pair."], "caution": "Some of these results are doubtful; see the notes after them.", "values": {"has_imaginary_modes": true, "most_imaginary_frequency_cm-1": -31, "most_imaginary_at": "q = (1, 0, 0) ≡ (0, 1, 0)", "highest_frequency_cm-1": 786, "optical_frequencies_at_gamma_cm-1": [-31, 6, 59, 76, 98, 107, 120, 130, 131, 132, 165, 182, 187, 189, 202, 213, 221, 225, 234, 248, 248, 251, 257, 259, 266, 266, 270, 280, 306, 306, 314, 330, 347, 356, 393, 395, 396, 428, 478, 486, 489, 501, 506, 513, 529, 530, 618, 636, 676, 706, 743], "highest_longitudinal_frequency_at_gamma_cm-1": 786, "frequencies_at_zone_boundary_cm-1": {"q = (1, 0, 0) ≡ (0, 1, 0)": [-31, -4, 36, 38, 49, 58, 64, 86, 113, 118, 120, 134, 152, 170, 173, 176, 179, 195, 203, 223, 230, 233, 244, 246, 253, 264, 268, 271, 277, 292, 294, 298, 312, 327, 334, 343, 384, 388, 395, 399, 433, 486, 488, 497, 508, 509, 526, 533, 533, 605, 656, 682, 766, 779], "q = (1/2, 1/2, 0)": [-31, 68, 69, 89, 90, 95, 106, 106, 121, 122, 126, 129, 173, 183, 183, 189, 197, 199, 214, 228, 235, 239, 241, 249, 255, 262, 274, 275, 285, 306, 318, 321, 327, 328, 334, 337, 338, 344, 378, 382, 411, 465, 486, 493, 499, 501, 501, 503, 616, 670, 682, 690, 736, 743], "q = (1/2, 1/2, 1/2)": [58, 58, 98, 98, 116, 116, 133, 133, 140, 140, 159, 159, 170, 170, 181, 181, 184, 184, 208, 208, 215, 215, 226, 226, 233, 233, 254, 254, 281, 281, 288, 288, 312, 312, 318, 318, 392, 392, 403, 403, 450, 450, 493, 493, 522, 522, 538, 538, 604, 604, 655, 655, 721, 721], "q = (1, 0, 1/2) ≡ (0, 1, 1/2)": [86, 86, 101, 101, 111, 111, 124, 124, 135, 135, 160, 160, 168, 168, 193, 193, 204, 204, 216, 216, 236, 236, 240, 240, 241, 241, 290, 290, 295, 295, 301, 301, 305, 305, 333, 333, 345, 345, 398, 398, 442, 442, 501, 501, 502, 502, 509, 509, 606, 606, 686, 686, 748, 748], "q = (0, 0, 1/2)": [91, 91, 104, 104, 116, 116, 132, 132, 142, 142, 165, 165, 173, 173, 173, 173, 190, 190, 209, 209, 229, 229, 243, 243, 259, 259, 289, 289, 289, 289, 304, 304, 304, 304, 331, 331, 367, 367, 372, 372, 443, 443, 486, 486, 502, 502, 509, 509, 652, 652, 690, 690, 721, 721]}, "dispersion_cm-1": {"(ζ, 0, 0)": {"ζ = 0": [-31, 0, 0, 0, 6, 59, 76, 98, 110, 120, 130, 131, 132, 165, 182, 189, 202, 202, 213, 221, 225, 234, 248, 248, 257, 259, 266, 266, 270, 280, 304, 305, 314, 319, 330, 347, 356, 393, 396, 415, 428, 478, 485, 489, 501, 506, 513, 530, 618, 636, 676, 705, 706, 743], "ζ = 5/12*": [-32, 57, 58, 84, 98, 99, 106, 112, 116, 117, 128, 130, 170, 173, 188, 192, 193, 202, 215, 225, 226, 239, 252, 252, 254, 257, 276, 278, 282, 305, 313, 316, 316, 327, 329, 334, 354, 360, 378, 380, 411, 467, 486, 492, 499, 501, 501, 503, 621, 675, 677, 695, 726, 742], "ζ = 1/2*": [-31, 66, 71, 80, 97, 101, 105, 107, 116, 119, 127, 130, 171, 184, 184, 194, 197, 200, 214, 223, 227, 241, 246, 251, 253, 261, 275, 281, 281, 306, 317, 320, 331, 332, 333, 334, 334, 345, 372, 388, 411, 465, 486, 493, 499, 500, 501, 503, 617, 673, 682, 689, 734, 745], "ζ = 1": [-31, -4, 36, 38, 49, 58, 64, 86, 113, 118, 120, 134, 152, 170, 173, 176, 179, 195, 203, 223, 230, 233, 244, 246, 253, 264, 268, 271, 277, 292, 294, 298, 312, 327, 334, 343, 384, 388, 395, 399, 433, 486, 488, 497, 508, 509, 526, 533, 533, 605, 656, 682, 766, 779]}, "(0, ζ, 0)": {"ζ = 0": [-31, 0, 0, 0, 6, 59, 76, 98, 107, 120, 130, 131, 132, 165, 182, 187, 189, 213, 221, 224, 225, 234, 248, 251, 257, 259, 266, 266, 266, 270, 305, 306, 311, 314, 343, 347, 356, 393, 395, 396, 428, 485, 489, 501, 506, 513, 527, 529, 530, 629, 660, 676, 743, 786], "ζ = 1/2*": [-31, 3, 18, 37, 56, 59, 61, 81, 97, 114, 132, 145, 147, 158, 179, 192, 192, 196, 200, 216, 232, 232, 247, 250, 254, 261, 267, 269, 275, 287, 288, 308, 312, 321, 337, 345, 371, 390, 395, 398, 431, 486, 488, 499, 506, 512, 527, 531, 532, 616, 657, 680, 753, 784], "ζ = 11/12*": [-31, -4, 34, 38, 50, 58, 64, 87, 110, 113, 128, 134, 152, 168, 173, 178, 179, 195, 202, 223, 230, 233, 245, 246, 253, 264, 268, 271, 277, 290, 296, 298, 312, 327, 334, 343, 383, 388, 395, 399, 433, 486, 488, 497, 508, 509, 526, 533, 533, 605, 656, 682, 765, 780], "ζ = 1": [-31, -4, 36, 38, 49, 58, 64, 86, 113, 118, 120, 134, 152, 170, 173, 176, 179, 195, 203, 223, 230, 233, 244, 246, 253, 264, 268, 271, 277, 292, 294, 298, 312, 327, 334, 343, 384, 388, 395, 399, 433, 486, 488, 497, 508, 509, 526, 533, 533, 605, 656, 682, 766, 779]}, "(0, 0, ζ)": {"ζ = 0": [-31, 0, 0, 0, 6, 59, 76, 98, 107, 120, 130, 131, 136, 165, 182, 187, 192, 202, 213, 221, 234, 248, 248, 251, 253, 257, 259, 266, 270, 280, 305, 306, 314, 315, 330, 348, 356, 393, 395, 396, 439, 478, 485, 489, 501, 513, 529, 530, 618, 636, 676, 706, 708, 743], "ζ = 1/4*": [59, 71, 74, 77, 83, 104, 108, 110, 122, 134, 140, 150, 156, 157, 173, 186, 193, 196, 207, 217, 228, 236, 244, 254, 256, 270, 271, 272, 276, 297, 297, 303, 312, 312, 325, 332, 368, 373, 380, 396, 438, 468, 493, 494, 494, 498, 519, 520, 630, 657, 670, 705, 710, 735], "ζ = 1/2": [91, 91, 104, 104, 116, 116, 132, 132, 142, 142, 165, 165, 173, 173, 173, 173, 190, 190, 209, 209, 229, 229, 243, 243, 259, 259, 289, 289, 289, 289, 304, 304, 304, 304, 331, 331, 367, 367, 372, 372, 443, 443, 486, 486, 502, 502, 509, 509, 652, 652, 690, 690, 721, 721]}}, "density_of_states": {"bin_width_cm-1": 40, "percent_of_modes": [1, 5, 9, 8, 10, 10, 11, 10, 5, 6, 2, 2, 9, 2, 0, 2, 3, 2, 3, 0], "percent_imaginary": 0.3}, "mean_frequency_cm-1": null, "zero_point_energy_meV_per_atom": null, "vibrational_entropy_J_per_K_mol_atoms": null, "isochoric_heat_capacity_J_per_K_mol_atoms": null}, "structure": {"cell": {"a": 5.653, "b": 15.289, "c": 5.296}, "sites": [["Sc", "4c", 0, 0.1009, 0.25], ["V", "4c", 0, 0.3652, 0.25], ["F", "4a", 0, 0, 0], ["F", "4c", 0, 0.2466, 0.25], ["F", "4c", 0, 0.4788, 0.25], ["F", "16h", 0.2359, 0.3624, 0.5007]], "relaxed_in": "r²SCAN+U (U = 1 eV on V)", "starting_structure": "a guess, made by putting other elements into another crystal's structure, and relaxing or resizing it with learned potentials"}, "ground_state": {"method": "r²SCAN+U", "program": "our DFT code", "energy_above_hull_meV_per_atom": 0, "magnetic_order": "antiferromagnetic"}, "notes_on_the_results": {"notes": ["There are imaginary modes at 4 of the 8 wavevectors that were calculated. The lowest calculated mode is 31i cm⁻¹ at the zone-boundary point q = (1, 0, 0) ≡ (0, 1, 0). It has 100% of its kinetic energy on F. F moves furthest. So the crystal would distort at 0 K, unless zero-point motion prevents it. Heat can make such a structure stable, which harmonic phonons can't show.", "The sums over the modes don't count as values, since they need every mode to be real. With every imaginary mode, which is 0.3% of all, taken as a real one of the same size, the sums over the zone give a mean frequency of 310 cm⁻¹, a zero-point energy of 57.6 meV per atom, and at 298 K an entropy of 22.6 and a heat capacity of 20.2 J/(K·mol of atoms).", "The forces are those of its calculated antiferromagnetic order at 0 K.", "The remaining notes are on the crystal's structure and ground state.", "The crystal's relaxation began in space group P2_1/m with 18 atoms in the primitive cell, and ended within 0.03 Å of the higher symmetry of space group Cmcm."]}, "run_times": {"this_property": ["Our DFT code, r²SCAN+U single point, 261 runs (spin-polarised): from 48 s (36 atoms, 4×4×4 k-mesh) to 4.0 min (72 atoms, 32 k-points) on 16 vCPUs, summing to 8.2 h.", "Our DFT code, PBEsol+U single point, 3 runs (36 atoms, spin-polarised): from 11 s (18 k-points) to 42 s (100 k-points) on 16 vCPUs (AMD EPYC), summing to 65 s.", "Our DFT code, PBEsol+U search for the lowest filling of the orbitals (36 atoms, 9 k-points, spin-polarised, light settings): 2.7 min on 4 vCPUs (AMD EPYC).", "Our DFT code, PBEsol+U relaxation (36 atoms, 18 k-points, spin-polarised, 6 steps): 20 s on 16 vCPUs (AMD EPYC).", "Our DFT code, PBEsol+U single point with band energies, 2 runs (36 atoms, 100 k-points, spin-polarised): 48 s (bands at 95 k-points) and 84 s (bands at 139 k-points) on 16 vCPUs (AMD EPYC).", "Our DFT code, PBEsol+U DFPT permittivity and Born charges with their ground state (36 atoms, 45 k-points, further k-points of its own for the field's response, spin-polarised): 2.8 min on 16 vCPUs (AMD EPYC).", "phonopy, phonon spectrum and thermal properties from given force constants (18 atoms): 24 s on 4 vCPUs (Intel Xeon).", "phonopy, phonon density of states from given force constants (18 atoms): 4 s on 4 vCPUs (AMD EPYC).", "phonopy, phonon dispersion from given force constants (18 atoms): 2 s on 4 vCPUs (AMD EPYC).", "Together these used 133 vCPU-hours."]}}